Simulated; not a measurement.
{"formula": "C7H11NO3S", "space_group": "Cc", "property": "band gap under pressure", "method": {"name": "r²SCAN+rVV10, from cells of slightly less and more volume with the shape and atoms relaxed, at 0 K", "program": "dft", "known_error": "In our tests of r²SCAN on nine mostly stiff crystals without moments, the gap's dE/d ln V was on average 1.0 eV from the measured one and its dE/dP 7 meV per GPa, though a soft crystal's error per GPa can be many times that."}, "notes": ["Its molecules, chains or layers are only weakly bound to one another, so the modulus, and any slope per GPa, is rough.", "The remaining notes are on the crystal's structure and ground state.", "In a crystal of molecules, the gap in r²SCAN+rVV10 was typically 35 to 45% narrower than by G₀W₀ in our tests."], "values": {"gap_slope_with_pressure_meV_per_GPa": 98.9, "gap_slope_with_log_volume_eV": -1.52, "least_direct_gap_slope_with_log_volume_eV": -1.89, "hydrostatic_bulk_modulus_GPa": 15.4}, "structure": {"cell": {"a": 7.06, "b": 10.186, "c": 10.893, "beta": 105.57}, "sites": [["C", "4a", 0, 0.0319, 0], ["C", "4a", 0.0222, 0.4398, 0.6318], ["C", "4a", 0.0709, 0.1748, 0.0159], ["C", "4a", 0.0978, 0.0447, 0.6254], ["C", "4a", 0.2484, 0.2068, 0.9669], ["C", "4a", 0.4357, 0.0364, 0.2414], ["C", "4a", 0.4391, 0.1326, 0.013], ["H", "4a", 0.0485, 0.3282, 0.4683], ["H", "4a", 0.0378, 0.012, 0.4184], ["H", "4a", 0.182, 0.4451, 0.6624], ["H", "4a", 0.1914, 0.124, 0.6093], ["H", "4a", 0.2007, 0.1948, 0.8631], ["H", "4a", 0.2834, 0.3109, 0.9833], ["H", "4a", 0.3402, 0.4703, 0.4816], ["H", "4a", 0.4529, 0.2566, 0.4738], ["H", "4a", 0.476, 0.063, 0.7762], ["H", "4a", 0.5048, 0.1027, 0.3188], ["H", "4a", 0.4856, 0.4146, 0.1662], ["O", "4a", 0.2728, 0.2921, 0.2384], ["O", "4a", 0.4376, 0.009, 0.5144], ["O", "4a", 0.4434, 0.3019, 0.7207], ["N", "4a", 0.2225, 0.0459, 0.2197], ["S", "4a", 0.1269, 0.1933, 0.1858]], "relaxed_in": "r²SCAN+rVV10", "starting_structure": "a measured one from the Crystallography Open Database"}, "ground_state": {"method": "r²SCAN+rVV10", "program": "dft", "energy_above_hull_meV_per_atom": 265, "band_gap_eV": 5.59, "magnetic_order": "none"}, "notes_on_the_results": {"notes": ["With 2% less and more volume (steps of 0.02 in ln V), and the shape and atoms relaxed, the pressure changes by +0.33 and −0.28 GPa, which is a bulk modulus of 15.4 GPa. Each 1% of volume changes a by 0.38%, b by 0.30% and c by 0.28%, and the angles too.", "The r²SCAN+rVV10 gap changes by +30 meV when squeezed and by −31 meV when stretched, so dE/d ln V is −1.52 eV and dE/dP is 98.9 meV per GPa.", "The least direct gap changes by +38 meV when squeezed and by −38 meV when stretched, so its dE/d ln V is −1.89 eV and its dE/dP is 122.8 meV per GPa."]}, "run_times": {"this_property": ["r²SCAN+rVV10 relaxation in a fixed cell, 9 runs (46 atoms, 120 k-points): from 29 s (4 steps) to 3.3 min (9 steps) on 16 vCPUs, summing to 12 min.", "r²SCAN+rVV10 single point with band energies, 3 runs (46 atoms, 30 k-points, bands at 30 k-points): 8 to 19 s each on 16 vCPUs, summing to 41 s.", "Together these used 3.3 vCPU-hours."]}}